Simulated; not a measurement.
{"material": "Pm-3m CoAl(110) on Pm-3m FeNi₃(110)", "family": "joints between two conductors", "design": {"substrate": "FeNi3", "film": "CoAl", "fit": 1}, "method": "Our DFT code. r²SCAN+rVV10 with PAW at 480 eV and a dipole correction, on two stoichiometric slabs that meet at one interface, in vacuum. Each slab is about 12 Å thick. The learned potential PET-MAD, with D3, thins the strained film, relaxes each slab's far face, and searches the placings of a few stored endings. It moves a magnetic metal, and some other magnets, only as a whole, and those thin as a usual metal does. For up to three pairs of endings, DFT then relaxes up to 6 Å on each side of the interface, with the rest of the film rigid, and the same atoms of each slab alone. The values are those of the pair with the highest work of separation less the cost of its two cuts, which is the potential's less what the bare slabs gain in DFT. The crystals were relaxed once beforehand in VASP's r²SCAN+rVV10, and PET-MAD ranked their faces.", "check_against_measurements": {"summary": "The works were compared with published values for 30 pairs. The 6 pairs of solid elements, whose values rest on estimated surface energies, were 0.27 J/m² off (root mean square), but the 24 of a metal on a carbide, nitride or boride, mostly measured as liquid drops and then raised by 28% (the median by which the solid metals' calculated surface energies exceed their liquids' measured surface tensions), were 1.3 J/m² too high on average, and their differences hardly beat predicting none (1.15 against 1.26 J/m²). The work functions of 41 faces, nearly all of elements, were 0.31 eV off, and 0.11 eV too low on average. Works between other compounds, and the distance, are unchecked. About a fifth of the library was added after this comparison: most of its magnets, ordered alloys and semimetals, every crystal of over 24 atoms, and those with Pr, Nd or a noble gas.", "properties": {"work of separation": {"bar": "missed, with an error in a change of 1.18 J/m², against a bar of 0.45 and 1.44 for predicting no change", "least_change_taken_as_resolved": "1.45 J/m²"}, "contact potential": {"bar": "missed, with an error in a change of 0.41 eV, against a bar of 0.30 and 0.82 for predicting no change", "least_change_taken_as_resolved": "0.45 eV"}}}, "no_result": "The electrons did not reach self-consistency.", "run_times": ["structure search with the learned potential PET-MAD and D3 (76 atoms): 101 s on 16 vCPUs (AMD EPYC).", "r²SCAN+rVV10 relaxation of a slab in our DFT code, 5 runs (36 to 76 atoms): 41 to 1,214 s each on 16 vCPUs (AMD EPYC, Intel Xeon).", "r²SCAN+rVV10 single point of a slab in our DFT code, with no result: 10,665 s on 60 vCPUs (Intel Xeon).", "r²SCAN+rVV10 single point of a slab in our DFT code, 3 runs (36 to 40 atoms): 91 to 164 s each on 16 vCPUs (AMD EPYC, Intel Xeon).", "r²SCAN+rVV10 single point of a slab in our DFT code (76 atoms): 686 s on 60 vCPUs (Intel Xeon).", "r²SCAN+rVV10 single point of a slab in our DFT code, with no result as it stopped with an error, 4 runs: 949 to 1,600 s each on 16 vCPUs (Intel Xeon)."]}